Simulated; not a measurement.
{"formula": "KLuW2O8", "space_group": "C2/c", "property": "sound speeds, the Debye temperature, and rough estimates of the thermal conductivity", "method": {"name": "Christoffel's equation for sound, starting from the crystal as relaxed in BEEF-vdW", "program": "VASP 6.6.1", "run_in": "BEEF-vdW", "by_quantity": ["Debye temperature, longitudinal speed of sound, transverse speed of sound: BEEF-vdW, from the elastic constants"], "in_general": "The elastic constants, from strained cells in the ground state's own method, give the speeds and the Debye temperature. Cahill's model gives the conductivity of a glass, and Slack's formula a rough one for the crystal, with no scattering calculated and the anharmonicity guessed from Poisson's ratio. In our test on 51 measured crystals, with r²SCAN's elastic constants, Slack's was typically off by a factor of 2.6, either way. The ground state's own program gives the stresses. Our own scripts fit the elastic constants to them, and apply the published formulas."}, "caution": "Some of these results are doubtful; see the notes after them.", "values": {"longitudinal_sound_speed_of_a_polycrystal_in_km/s": 3.87, "shear_sound_speed_of_a_polycrystal_in_km/s": 1.69, "Debye_mean_of_the_sound_speeds_in_km/s": 1.72, "highest_sound_speed_in_any_direction_in_km/s": 4.97, "lowest_sound_speed_in_any_direction_in_km/s": 0.38, "acoustic_impedance_of_a_polycrystal_in_MRayl": 28.0, "Debye_temperature_from_the_elastic_constants_in_K": 215, "least_lattice_thermal_conductivity_at_300_K_by_Cahill's_model_in_W/(m_K)": 0.66, "lattice_thermal_conductivity_at_300_K_by_Slack's_formula_in_W/(m_K)": 0.3}, "structure": {"cell": {"a": 10.882, "b": 10.354, "c": 7.684, "beta": 131.25}, "sites": [["K", "4e", 0, 0.1986, 0.25], ["Lu", "4e", 0, 0.7745, 0.25], ["W", "8f", 0.196, 0.4974, 0.2354], ["O", "8f", 0.02, 0.3911, 0.9624], ["O", "8f", 0.1318, 0.087, 0.6962], ["O", "8f", 0.1908, 0.4212, 0.4392], ["O", "8f", 0.2162, 0.1531, 0.1188]], "relaxed_in": "BEEF-vdW", "starting_structure": "a measured one from the Crystallography Open Database"}, "notes_on_the_results": {"notes": ["Sound, from the elastic constants by VASP's BEEF-vdW: in a polycrystal 3.87 km/s lengthwise and 1.69 in shear, from a bulk modulus of 81.2 GPa, a shear modulus of 20.6 GPa and a density of 7.24 g/cm³. Its acoustic impedance is 28.0 MRayl.", "The three waves' speeds in km/s are 3.82, 2.61 and 0.82 along a; 4.67, 2.77 and 0.38 along b; 3.94, 2.50 and 2.24 along c. Over all directions they range from 0.38 to 4.97.", "Debye temperature: 215 K, from a mean speed of 1.72 km/s, which is over the single crystal's directions and weights the slowest waves most.", "Cahill's model gives 0.66 W/(m K) at 300 K for the conductivity that its lattice would have as a glass, which is roughly the least that it could have.", "Slack's formula gives 0.28 W/(m K) at 300 K, for 24 atoms in the primitive cell and a Grüneisen parameter of 2.44, which is only guessed from Poisson's ratio, 0.38. No scattering of phonons was calculated. That is under the value for a glass, so one of the two estimates has failed here."]}, "run_times": {"this_calculation": ["The learned potential PET-OMat, finite-difference Hessian to precondition DFT's relaxation, 9 runs (24 atoms): 10 to 20 s each on 4 vCPUs (AMD EPYC), summing to 2.4 min.", "VASP, BEEF-vdW relaxation in a fixed cell for the elastic constants, 9 runs (24 atoms, 60 k-points): from 7.7 min (5 steps) to 31 min (7 steps) on 32 vCPUs, summing to 2.5 h.", "Together these used 79 vCPU-hours."]}}